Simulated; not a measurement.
{"formula": "BaZrN2", "space_group": "P4/nmm", "property": "point defect", "of": {"defect": "Zr on Ba's site"}, "method": {"name": "DD-RSH-CAM supercell at one k-point, with the atoms held where r²SCAN left them after a search in PBEsol, and corrected for its size", "program": "VASP 6.6.1, with our DFT code for the band gap and the permittivities, and pydefect 0.10.1 for the correction", "known_error": "This sort of defect wasn't checked systematically, but donors' levels deeper than 0.1 eV were 0.4 eV from measured ones on average, and anion vacancies' 0.2 eV."}, "notes": ["Charges from +2 to 0 were calculated, in a supercell of 64 atoms whose images lie 11.8 Å apart. There, at one mean-value k-point, away from Γ, VASP relaxed eight defect structures with PBEsol, and then, with r²SCAN, the best at each charge that the defect held. A relaxation stops, often at its first step in the second functional, once it is predicted to gain under 4 meV more in the first or 8 meV in the second, and that gain is counted. One that runs out of steps may have up to 50 meV left. The size correction (after Kumagai and Oba) uses a static permittivity of 22 to 34 by axis.", "A shallow level's depth isn't the hybrid's own, since the model takes its mass and permittivity from the study in r²SCAN.", "The remaining notes are on the crystal's structure and ground state.", "The gap in r²SCAN is typically 20 to 30% too narrow, by our tests."], "caution": "Some of these results are doubtful; see the notes after them.", "structure": {"origin_choice": 2, "cell": {"a": 4.17, "c": 8.404}, "sites": [["Ba", "2c", 0.25, 0.25, 0.3481], ["Zr", "2c", 0.25, 0.25, 0.9124], ["N", "2a", 0.75, 0.25, 0], ["N", "2c", 0.25, 0.25, 0.6755]], "relaxed_in": "r²SCAN", "starting_structure": "a calculated one from the Materials Project"}, "values": {"host_band_gap_eV": 2.37, "stable_charges": [2, 1, 0], "further_charges_may_be_stable": true, "transition_levels": [{"charges": "+2/+1", "above_valence_band_eV": 2.35, "below_conduction_band_eV": 0.02, "kind": "shallow donor"}, {"charges": "+1/0", "above_valence_band_eV": 2.37, "below_conduction_band_eV": 0.0, "kind": "shallow donor"}]}, "ground_state": {"method": "r²SCAN", "program": "our DFT code", "energy_above_hull_meV_per_atom": 0, "magnetic_order": "none"}, "notes_on_the_results": {"notes": ["VASP then ran DD-RSH-CAM on two of the defect's structures and on the perfect cell, with the atoms held. Those are the states that were stable in r²SCAN or might become so, and the hybrid hasn't tested any other charge. The valence-band top is the perfect cell's highest level, moved by r²SCAN's step from its k-point to the true top, and the gap of 2.4 eV is DD-RSH-CAM's by our DFT code. DD-RSH-CAM's share of exact exchange falls from 100% at short range to 15% at long range, which is the inverse of the crystal's electronic permittivity, and is half way between at 0.4 Å. Where a band edge is made of d levels whose shell isn't full, DD-RSH-CAM's gap can be far too wide: by 1 to 3 eV in the monoxides from MnO to NiO (Liu et al., 2020, J. Phys.: Condens. Matter 32, 015502). In our tests it is 0.7 eV too wide in TiO₂, whose shell is empty, and in LiCoO₂, whose cobalt has no moment, it is 6.5 eV where HSE06 gives 4.2.", "As the Fermi level rises through the gap, the defect's charge goes from +2 to +1, then 0. (+2/+1) is shallow: no deeper state of its electron was found, and a hydrogen-like model with a calculated band mass of 0.33 free-electron masses binds it by roughly 0.021 eV. (+1/0) is shallow: no deeper state of its electron was found, and a hydrogen-like model with a calculated band mass of 0.33 free-electron masses binds it by under 0.01 eV. No negative state was found to be stable in the gap.", "Counting from the valence-band top, the study from r²SCAN's energies, in HSE06's gap of 2.1 eV, has (+2/+1) shallow, about 0.021 eV from the conduction-band bottom by a hydrogen-like model; (+1/0) shallow, under 0.01 eV from the conduction-band bottom by a hydrogen-like model.", "At a charge of +2, it has 4 N at 2.09 to 2.27 Å, where Ba had 5 N at 2.75 to 2.96 Å (of which 1 N is now 3.58 Å away), and lies 0.5 Å off the site, and 2 N atoms have moved 0.8 Å towards the defect's site.", "In DD-RSH-CAM some of the charge is in a band at a charge of +1, so that state is left out.", "Where Zr has a partly filled d or f shell, its levels are less sure, since its structures and spins are r²SCAN's, and a hybrid too can misplace such a shell. No run was made at a negative charge, since the search stops where PBEsol shows no level of the defect's own for more electrons, so such a state isn't ruled out.", "These further numbers aren't settled. A state at a charge of +1 isn't counted, since some of the charge is in a band. If it is counted, then by DD-RSH-CAM's own states, at +2 and +1, (+2/+1) lies 0.02 eV inside the conduction band. The energy of so spread an electron depends on the cell. At its one k-point, the perfect crystal's lowest empty level lies 0.49 eV above the conduction-band bottom, and the electron gains up to 0.25 eV by exchange with itself.", "Places off the site weren't searched at a charge of +2, and so small an ion may lie lower at one. Only the nearest neighbours are listed, so longer bonds may be left out.", "The remaining notes are on the crystal's structure and ground state.", "Learned potentials relaxed some other structures of this formula and put them higher, and DFT didn't calculate them, so one may still be lower."]}, "run_times": {"this_property": ["Our DFT code, r²SCAN DFPT permittivity and Born charges with their ground state (8 atoms, 144 k-points, further k-points of its own for the field's response): 12 s on 16 vCPUs (AMD EPYC).", "Our DFT code, RPA@r²SCAN dielectric matrix at one q-point with its ground state (8 atoms, 4 k-points, 1,312 empty bands, 150 eV screening cutoff): 13 s on 16 vCPUs (AMD EPYC).", "Our DFT code, DD-RSH-CAM single point (8 atoms, 128 k-points): 30 s on 16 vCPUs (AMD EPYC).", "Our DFT code, DD-RSH-CAM's screened stand-in single point with band energies (8 atoms, 128 k-points, bands at 1 k-point): 50 s on 16 vCPUs (AMD EPYC).", "Our DFT code, r²SCAN single point (8 atoms, 64 k-points): 3 s on 4 vCPUs (Intel Xeon 6975P-C).", "Our DFT code, HSE06 single point with band energies (8 atoms, 128 k-points, bands at 1 k-point): 24 s on 16 vCPUs (AMD EPYC).", "Our DFT code, r²SCAN single point with band energies (8 atoms, 128 k-points, bands at 4 k-points): 4 s on 4 vCPUs (Intel Xeon 6975P-C).", "Our DFT code, r²SCAN DFPT Γ-point phonons, permittivity and Born charges with their ground state (8 atoms, 144 k-points, further k-points of its own for the field's response): 68 s on 4 vCPUs (Intel Xeon 6975P-C).", "pydefect, finite-size charge corrections, 6 runs: 2 s each on 4 vCPUs, summing to 12 s.", "Its runs, timed or not, include those on the perfect crystal, and the semilocal search for the defect's structures."]}}